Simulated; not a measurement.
{"formula": "CsYZnSe3", "space_group": "Cmcm", "property": "relaxed structure and ground state", "method": {"name": "PBEsol", "program": "VASP 6.6.1", "in_general": "The crystal is relaxed with density functional theory in VASP, a plane-wave PAW code, using PBEsol, a GGA functional, with spin. DFT starts from a learned potential's guess (PET-MAD or PET-OMat) where that lies near the starting structure, and from the starting structure too where the guess goes far. A few collinear magnetic orders are tried wherever a moment survives, and the relaxation keeps the starting symmetry unless such an order lowers it. All this is at 0 K, for perfectly ordered crystals, without zero-point energy, spin–orbit coupling, a Hubbard U or long-range dispersion forces. VASP gives the energies, forces and stresses, and our own optimiser moves the atoms and the cell, with the stress corrected for the finite cutoff."}, "structure": {"cell": {"a": 4.101, "b": 15.766, "c": 10.816}, "sites": [["Cs", "4c", 0, 0.2563, 0.25], ["Y", "4a", 0, 0, 0], ["Zn", "4c", 0, 0.5373, 0.25], ["Se", "4c", 0, 0.9425, 0.25], ["Se", "8f", 0, 0.3816, 0.5596]], "relaxed_in": "PBEsol", "starting_structure": "a measured one from the Crystallography Open Database", "before_relaxation": {"space_group": "Cmcm", "cell": {"a": 4.141, "b": 15.814, "c": 10.928}, "sites": [["Cs", "4c", 0, 0.259, 0.25], ["Y", "4a", 0, 0, 0], ["Zn", "4c", 0, 0.5406, 0.25], ["Se", "4c", 0, 0.9456, 0.25], ["Se", "8f", 0, 0.3813, 0.5578]]}}, "values": {"volume_Å3_per_atom": 29.14, "density_g_per_cm3": 4.98, "formation_energy_eV_per_atom": -1.428, "band_gap_eV": 2.05, "least_direct_gap_eV": 2.05, "magnetic_order": "none"}, "measured": ["Measured at 153 K: a = 4.141 Å, b = 15.814 Å and c = 10.928 Å (Mitchell et al., Inorganic Chemistry, 2002; COD 4317677). The relaxed volume is 2.3% smaller. In the measured cell, the relaxed fractional coordinates put every atom within 0.06 Å of its measured place."], "notes_on_the_results": {"notes": ["Relaxed CsYZnSe₃: space group Cmcm, 12 atoms in the primitive cell, 29.14 Å³ per atom, 4.98 g/cm³", "Neighbours: Cs has 8 Se (2 at 3.58, 4 at 3.63 and 2 at 3.89 Å). Y has 6 Se at 2.85 Å [YSe₆ octahedron]. Zn has 4 Se (2 at 2.42 and 2 at 2.54 Å) [ZnSe₄ tetrahedron, angles 108 to 116°]. Se1 has 2 Zn at 2.54 Å (108° apart), 2 Y at 2.85 Å and 2 Cs at 3.58 Å. Se2 has 1 Zn at 2.42 Å, 2 Y at 2.85 Å and 3 Cs (2 at 3.63 and 1 at 3.89 Å). The shortest Y–Zn distance is 3.44 Å.", "Formation energy: −1.428 eV per atom, from bcc Cs (space group Im-3m), hcp Y (space group P6_3/mmc), hcp Zn (space group P6_3/mmc) and trigonal Se (space group P3_121).", "Magnetism: no moments survive from a start with parallel spins.", "Band gap (PBEsol): 2.05 eV, direct, at Γ. The conduction bands are as low at the zone-boundary point k = (0, 1, 0), to within 0.01 eV. Here k is in the reciprocal axes of the conventional cell."]}, "run_times": {"this_calculation": ["VASP, PBEsol single point, 2 runs (12 atoms): 54 s (20 k-points, spin-polarised, light settings) and 2.3 min (81 k-points) on 16 vCPUs.", "The learned potential PET-OMat, finite-difference Hessian to precondition DFT's relaxation (12 atoms): 13 s on 4 vCPUs (AMD EPYC).", "VASP, PBEsol relaxation (12 atoms, 20 k-points, 3 steps): 93 s on 16 vCPUs (AMD EPYC).", "VASP, PBEsol single point with band energies (12 atoms, 48 k-points, bands at 60 k-points): 1.7 min on 16 vCPUs (Intel Xeon).", "Together these used 1.8 vCPU-hours."]}}